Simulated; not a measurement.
{"formula": "Co5Si", "space_group": "C2/m", "property": "magnetic moments under pressure", "method": {"name": "r²SCAN, from cells of slightly less and more volume with the shape and atoms relaxed, at 0 K", "program": "dft", "known_error": "In our tests of r²SCAN on three strongly magnetic metals, the net moment's fall with pressure was within 12% of the measured one in two of them, but three times too small in YFe₂, and in 29 crystals whose d ln m/d ln V was 1 or more, another meta-GGA found no magnetic order in half, and typically differed by a factor of two in the rest."}, "notes": ["The remaining notes are on the crystal's structure and ground state.", "r²SCAN puts the magnetic metals Cr, Fe and Co too low in energy beside many of their compounds, so one that has been made can seem unstable, most of all where that element is among its competing phases.", "r²SCAN can give a metal moments that are too large, or that the real one lacks, and can choose the wrong order."], "values": {"log_moment_slope_with_log_volume": 0.68, "hydrostatic_bulk_modulus_GPa": 211}, "structure": {"cell": {"a": 8.799, "b": 2.8, "c": 5.546, "beta": 108.41}, "sites": [["Co", "2a", 0, 0, 0], ["Co", "4i", 0.3378, 0, 0.1746], ["Co", "4i", 0.3382, 0, 0.6644], ["Si", "2c", 0, 0, 0.5]], "relaxed_in": "r²SCAN", "starting_structure": "a calculated one from the Alexandria database"}, "ground_state": {"method": "r²SCAN", "program": "dft", "energy_above_hull_meV_per_atom": 39, "magnetic_order": "ferromagnetic"}, "notes_on_the_results": {"notes": ["With 2% less and more volume (steps of 0.02 in ln V), and the shape and atoms relaxed, in the same magnetic order, the pressure changes by +4.47 and −3.96 GPa, which is a bulk modulus of 211 GPa. Each 1% of volume changes a by 0.31%, b by 0.39% and c by 0.29%, and the angles too.", "The integral of the spin density's size, which is 1.59 μB per atom, changes by −1.26% when squeezed and by +1.47% when stretched, so d ln m/d ln V is 0.68. The net moment changes by −0.094 and +0.120 μB per formula unit.", "The remaining notes are on the crystal's structure and ground state.", "The crystal's relaxation began in space group Cm with 6 atoms in the primitive cell, and ended within 0.03 Å of the higher symmetry of space group C2/m."]}, "run_times": {"this_property": ["r²SCAN relaxation in a fixed cell, 9 runs (6 atoms, 1,470 k-points, spin-polarised): from 25 s (1 step) to 3.4 min (3 steps) on 16 vCPUs (Intel Xeon), summing to 8.4 min."]}}